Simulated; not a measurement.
{"material": "amorphous SiO₂/largely crystalline HfO₂ with an oxide layer of 50% Ag and 50% Sr, at 10.9×10¹⁴ cations/cm²", "family": "thinner and thicker dipole layers between amorphous silica and largely crystalline hafnia", "design": {"dopant": "Ag", "codopant": "Sr", "share": 50, "cations": 12}, "added_cations_1e14_per_cm2": {"Ag": 5.44, "Sr": 5.44}, "method": "Learned potentials made this structure. NEP89 quenched the two films, and PET-MAD relaxed them, and then, with every mass set to 25 u, melted the middle of the stack at 5000 K, held it at 3200 K for 4.5 ps, cooled it to 1400 K in 9 ps and then to 100 K, and relaxed it. r²SCAN at 500 eV (PAW, Γ point, dipole correction) then relaxed it for up to 12 steps, towards 0.12 eV/Å. Atoms tagged 0 stayed where the potentials put them, and those tagged 2 moved as one body. The undoped stacks' and crystalline oxides' values were calculated beforehand in the DFT code, with the same PAW files. A threshold shift is the vacuum step of a blank, which is the same stack with a layer of HfO₂, less this stack's. The blank's layer has as many cations as this one. What HSE06 adds to the blank is taken from a blank with eight. No cell was tested for whether bonds still join the silica to the hafnia.", "check_against_measurements": "At this dose the method failed its check. With La, Al and Y, mean shifts from the blank were 0.37 V off, where predicting no shift gives 0.29, though the three came out in the measured order. From the stack with no layer, which wasn't the check's zero, they were 0.20 V off. The measured values were interpolated or scaled from other doses, and the other elements and quantities are unchecked at this one. No measured shift was compared for Ag. Measured with Sr alone, in other stacks: the most negative of five caps of unknown dose (Kirsch et al., Applied Physics Letters, 2008), whose shifts were 0.25 to 0.6 V in size (Sivasubramani et al., VLSI Symposium 2007).", "limits": "There is no silicon channel, gate metal or fixed charge, and the layer was put at the interface by hand. The potentials have no explicit long-range electrostatics. PET-MAD's energies favour large dipoles more than r²SCAN's do, so it probably exaggerates differences between layers. The slab's free faces can set its gap. The melt's height is fixed by an assumed volume for each oxide, which the added thickness mostly repeats.", "note": "This is one small glass. Its step scatters from glass to glass by 0.6 to 1.2 V, depending on the layer, so only the mean of many is a prediction. A state's shares are as the DFT code divides it among the atoms, and another division would give other shares.", "zero_of_the_shifts": "The blank only adds HfO₂ to HfO₂, which should shift nothing, yet its vacuum step lies 0.41 ± 0.05 V from that of the stack with no layer, for an unknown cause. So the zero of these shifts is unsure by about that much, and those from the blank were mostly more negative than the measured ones.", "threshold_shift_of_all_cells_V": {"mean": -1.502, "standard_error": 0.084, "cells": 121, "mean_from_the_stack_with_no_layer": -1.075}, "r2SCAN": {"vacuum_step_hafnia_less_silica_eV": -0.289, "slab_gap_eV": 2.57, "highest_filled_state_shares": {"O": 0.41, "Si": 0.02, "Hf": 0.02, "Sr": 0.01, "Ag": 0.55}, "lowest_empty_state_shares": {"O": 0.41, "Si": 0.03, "Hf": 0.04, "Sr": 0.08, "Ag": 0.44}, "threshold_shift_V": -1.367, "largest_force_left_eV_per_angstrom": 0.103, "dopants": {"Ag": {"effective_coordination_number": 2.59, "oxygen_bond_angstrom": 2.169, "share_of_its_oxygens_on_Si": 0.73, "share_of_its_oxygens_on_Hf": 0.33}, "Sr": {"effective_coordination_number": 5.04, "oxygen_bond_angstrom": 2.508, "share_of_its_oxygens_on_Si": 0.52, "share_of_its_oxygens_on_Hf": 0.55}}, "Si_O_Si_bridges": 41, "oxygens_on_one_Si": 14, "O_O_bonds": 0}, "structure_from_the_learned_potentials": {"cell_angstrom": [10.5, 10.5, 30.0], "elements": "O Si O O Si O O O O O O O Si Si O O Si Si O O Si O O O O O O Si Si O Si Si O Si Si Si O Si O O O Si Si O O O O O Si Si O O Si Si O O O O O O Si O O O O Si O O O O Si O O O O Hf O O Hf O O O O O O O Hf O O O O O O Hf O O O O Hf O O O Hf Hf O O Hf Hf O O O O O O O O Hf O Hf O Hf Hf O Hf O Hf O Hf O Hf Hf O Hf O O Hf O Hf Hf O O Hf O Hf Sr O O Ag Ag Sr O Sr Sr O O Sr O Sr Ag Ag Ag O O O Ag", "tags": "111010100010011100000100100111111011000101011111000100100001010010110010122222112211112221212122112212111122211111121222122221212111212122211211111111111111111111111", "positions_angstrom": [[2.255, 5.084, 10.248], [0.661, 7.688, 10.821], [10.469, 1.321, 10.559], [10.174, 3.996, 5.221], [6.37, 0.705, 15.68], [6.128, 1.006, 5.699], [8.396, 1.82, 12.03], [4.032, 7.667, 8.322], [0.287, 7.834, 7.537], [8.171, 8.088, 7.887], [5.724, 1.625, 10.232], [9.475, 1.37, 5.612], [5.433, 10.312, 6.593], [3.076, 3.964, 9.452], [1.565, 10.48, 13.785], [10.032, 8.757, 14.162], [9.619, 8.668, 8.287], [2.504, 10.096, 6.855], [2.319, 4.42, 5.6], [2.261, 8.677, 6.053], [0.765, 8.012, 5.993], [7.3, 7.205, 10.038], [1.303, 0.606, 6.482], [10.314, 9.224, 5.382], [7.866, 7.701, 12.559], [5.412, 8.695, 6.276], [7.575, 3.194, 5.523], [1.623, 5.064, 11.766], [4.79, 8.944, 11.904], [4.527, 3.853, 10.095], [7.59, 8.434, 11.163], [8.838, 0.876, 10.835], [10.067, 3.93, 9.78], [4.936, 7.294, 7.018], [5.163, 2.854, 11.206], [0.573, 2.828, 10.42], [6.409, 2.52, 7.826], [6.594, 1.3, 8.887], [6.242, 6.45, 7.465], [2.023, 2.656, 9.646], [8.523, 5.543, 8.445], [1.053, 8.941, 13.658], [10.264, 0.127, 6.266], [8.112, 1.188, 9.402], [0.8, 3.573, 11.865], [6.18, 9.211, 11.122], [4.693, 7.632, 12.787], [8.592, 9.777, 11.077], [9.132, 2.937, 5.93], [0.816, 5.0, 5.853], [6.099, 10.469, 8.076], [1.897, 7.6, 9.798], [6.217, 2.586, 6.2], [9.75, 4.507, 8.319], [9.949, 8.194, 9.836], [9.269, 3.171, 7.534], [0.504, 5.069, 7.451], [4.152, 6.164, 6.142], [0.719, 6.55, 5.289], [3.734, 9.137, 10.624], [3.755, 4.588, 6.372], [2.651, 5.158, 12.926], [2.544, 9.824, 8.447], [3.454, 4.271, 7.936], [1.015, 8.767, 11.98], [7.463, 6.754, 8.458], [3.999, 2.328, 12.158], [6.956, 2.023, 14.928], [3.888, 0.28, 6.452], [4.923, 3.544, 5.874], [3.084, 8.528, 9.285], [9.679, 10.195, 7.729], [8.756, 2.517, 19.03], [2.65, 2.46, 22.759], [10.424, 2.452, 22.953], [4.054, 7.702, 23.249], [2.682, 0.703, 24.71], [7.934, 0.704, 24.71], [10.157, 3.997, 19.297], [1.516, 4.59, 19.95], [10.418, 5.949, 22.958], [7.928, 4.203, 24.724], [3.545, 9.209, 18.89], [6.624, 4.081, 20.607], [0.729, 2.215, 20.008], [3.402, 4.362, 16.037], [9.301, 4.199, 23.249], [2.678, 4.201, 24.719], [0.243, 0.697, 24.768], [0.684, 4.407, 17.506], [2.641, 5.946, 22.762], [5.527, 8.028, 17.005], [7.891, 5.946, 22.763], [7.739, 5.783, 20.594], [7.901, 2.462, 22.763], [10.424, 9.447, 22.95], [9.061, 5.646, 19.067], [3.975, 7.69, 21.046], [1.392, 2.451, 24.341], [7.931, 7.7, 24.714], [1.412, 7.507, 20.558], [5.489, 7.706, 24.779], [7.239, 9.088, 17.338], [8.468, 7.737, 14.527], [3.425, 6.087, 18.704], [9.21, 4.122, 21.161], [4.054, 4.203, 23.248], [6.643, 2.455, 24.346], [5.17, 9.451, 22.957], [3.73, 4.217, 21.194], [8.727, 9.697, 18.823], [8.635, 7.76, 21.003], [6.262, 6.531, 19.617], [8.593, 7.882, 16.568], [0.932, 9.913, 19.505], [0.239, 7.7, 24.774], [2.67, 4.413, 17.805], [5.494, 0.703, 24.771], [9.306, 7.698, 23.246], [5.487, 4.203, 24.778], [7.689, 9.631, 20.628], [4.06, 0.705, 23.245], [2.679, 7.7, 24.716], [6.638, 5.952, 24.349], [5.175, 2.456, 22.956], [7.634, 2.467, 20.722], [5.167, 5.954, 22.963], [4.867, 7.641, 18.852], [2.648, 9.45, 22.76], [2.729, 6.024, 20.696], [10.09, 0.791, 19.077], [6.869, 0.609, 17.247], [1.39, 9.447, 24.341], [9.076, 0.648, 21.069], [7.9, 9.45, 22.762], [2.588, 2.62, 20.608], [0.236, 4.198, 24.775], [9.311, 0.699, 23.244], [6.641, 9.452, 24.343], [6.492, 0.856, 20.578], [6.292, 9.119, 19.233], [1.387, 5.947, 24.345], [6.933, 9.665, 15.217], [2.489, 9.298, 20.55], [4.485, 2.965, 14.425], [3.336, 2.777, 18.722], [3.386, 0.752, 20.942], [2.503, 6.014, 15.043], [8.852, 2.161, 16.03], [10.214, 7.748, 18.853], [6.198, 3.76, 12.075], [4.85, 0.782, 18.707], [2.49, 0.598, 11.665], [2.038, 7.989, 14.461], [0.429, 6.237, 11.555], [8.516, 4.246, 12.511], [4.757, 0.789, 15.714], [4.202, 8.95, 14.977], [0.815, 0.748, 15.533], [6.507, 0.818, 12.796], [10.035, 5.024, 15.889], [10.44, 1.363, 17.239], [8.862, 5.827, 14.393], [4.484, 10.195, 12.859], [5.219, 5.673, 12.327]]}, "structure_after_r2SCAN": {"cell_angstrom": [10.5, 10.5, 30.0], "elements": "O Si O O Si O O O O O O O Si Si O O Si Si O O Si O O O O O O Si Si O Si Si O Si Si Si O Si O O O Si Si O O O O O Si Si O O Si Si O O O O O O Si O O O O Si O O O O Si O O O O Hf O O Hf O O O O O O O Hf O O O O O O Hf O O O O Hf O O O Hf Hf O O Hf Hf O O O O O O O O Hf O Hf O Hf Hf O Hf O Hf O Hf O Hf Hf O Hf O O Hf O Hf Hf O O Hf O Hf Sr O O Ag Ag Sr O Sr Sr O O Sr O Sr Ag Ag Ag O O O Ag", "tags": "111010100010011100000100100111111011000101011111000100100001010010110010122222112211112221212122112212111122211111121222122221212111212122211211111111111111111111111", "positions_angstrom": [[2.315, 5.07, 10.28], [0.639, 7.65, 10.827], [10.47, 1.319, 10.531], [10.174, 3.996, 5.221], [6.064, 0.651, 15.641], [6.128, 1.006, 5.699], [8.413, 1.748, 12.044], [4.032, 7.667, 8.322], [0.287, 7.834, 7.537], [8.171, 8.088, 7.887], [5.729, 1.586, 10.236], [9.475, 1.37, 5.612], [5.433, 10.312, 6.593], [3.096, 3.944, 9.452], [1.503, 10.372, 13.862], [9.849, 8.787, 14.214], [9.619, 8.668, 8.287], [2.504, 10.096, 6.855], [2.319, 4.42, 5.6], [2.261, 8.677, 6.053], [0.765, 8.012, 5.993], [7.275, 7.202, 10.025], [1.303, 0.606, 6.482], [10.314, 9.224, 5.382], [7.776, 7.819, 12.533], [5.412, 8.695, 6.276], [7.575, 3.194, 5.523], [1.668, 5.025, 11.79], [4.771, 8.956, 11.852], [4.561, 3.809, 10.054], [7.538, 8.47, 11.103], [8.839, 0.877, 10.792], [10.092, 3.939, 9.774], [4.936, 7.294, 7.018], [5.146, 2.813, 11.193], [0.586, 2.824, 10.402], [6.409, 2.52, 7.826], [6.594, 1.3, 8.887], [6.242, 6.45, 7.465], [2.027, 2.655, 9.616], [8.523, 5.543, 8.445], [0.867, 8.882, 13.67], [10.264, 0.127, 6.266], [8.122, 1.258, 9.375], [0.831, 3.538, 11.857], [6.127, 9.236, 11.018], [4.666, 7.616, 12.698], [8.564, 9.774, 10.923], [9.132, 2.937, 5.93], [0.816, 5.0, 5.853], [6.099, 10.469, 8.076], [1.888, 7.591, 9.812], [6.217, 2.586, 6.2], [9.75, 4.507, 8.319], [9.937, 8.124, 9.82], [9.269, 3.171, 7.534], [0.504, 5.069, 7.451], [4.152, 6.164, 6.142], [0.719, 6.55, 5.289], [3.679, 9.156, 10.616], [3.755, 4.588, 6.372], [2.699, 5.06, 12.961], [2.544, 9.824, 8.447], [3.454, 4.271, 7.936], [0.864, 8.763, 11.987], [7.463, 6.754, 8.458], [3.947, 2.308, 12.111], [6.712, 1.966, 14.93], [3.888, 0.28, 6.452], [4.923, 3.544, 5.874], [3.064, 8.521, 9.281], [9.679, 10.195, 7.729], [8.296, 2.425, 18.964], [2.095, 2.377, 22.716], [9.87, 2.369, 22.911], [3.499, 7.618, 23.207], [2.128, 0.62, 24.668], [7.379, 0.62, 24.668], [9.674, 3.913, 19.272], [1.052, 4.502, 19.865], [9.863, 5.865, 22.916], [7.373, 4.119, 24.682], [3.064, 9.116, 18.826], [6.134, 4.009, 20.516], [0.23, 2.136, 20.016], [2.929, 4.159, 16.027], [8.746, 4.116, 23.207], [2.123, 4.117, 24.677], [-0.311, 0.614, 24.726], [0.192, 4.215, 17.451], [2.087, 5.863, 22.719], [5.112, 7.964, 16.928], [7.337, 5.863, 22.721], [7.25, 5.71, 20.535], [7.346, 2.379, 22.721], [9.87, 9.363, 22.908], [8.598, 5.57, 19.024], [3.498, 7.596, 20.994], [0.837, 2.368, 24.299], [7.376, 7.616, 24.672], [0.952, 7.407, 20.502], [4.935, 7.623, 24.736], [6.828, 9.016, 17.331], [8.215, 7.824, 14.529], [2.976, 5.98, 18.638], [8.697, 4.041, 21.115], [3.499, 4.12, 23.206], [6.088, 2.371, 24.304], [4.616, 9.368, 22.915], [3.223, 4.124, 21.156], [8.255, 9.6, 18.819], [8.126, 7.675, 20.975], [5.816, 6.471, 19.51], [8.255, 7.875, 16.569], [0.447, 9.823, 19.54], [-0.315, 7.617, 24.731], [2.184, 4.288, 17.786], [4.939, 0.62, 24.729], [8.751, 7.614, 23.204], [4.932, 4.119, 24.735], [7.18, 9.553, 20.596], [3.505, 0.621, 23.203], [2.124, 7.616, 24.674], [6.083, 5.868, 24.307], [4.62, 2.372, 22.914], [7.139, 2.397, 20.663], [4.613, 5.871, 22.92], [4.392, 7.553, 18.753], [2.094, 9.367, 22.718], [2.266, 5.934, 20.643], [9.624, 0.697, 19.081], [6.472, 0.522, 17.226], [0.836, 9.364, 24.299], [8.558, 0.572, 21.037], [7.346, 9.367, 22.719], [2.1, 2.518, 20.574], [-0.318, 4.115, 24.733], [8.756, 0.616, 23.201], [6.086, 9.368, 24.301], [6.002, 0.788, 20.505], [5.801, 9.042, 19.183], [0.832, 5.863, 24.303], [6.647, 9.611, 15.17], [2.031, 9.2, 20.51], [4.256, 3.011, 14.4], [2.856, 2.658, 18.691], [2.911, 0.656, 20.912], [2.059, 5.856, 15.079], [8.605, 2.099, 16.022], [9.771, 7.668, 18.811], [6.184, 3.712, 12.065], [4.373, 0.69, 18.637], [2.414, 0.567, 11.748], [1.809, 7.824, 14.393], [0.485, 6.203, 11.587], [8.452, 4.131, 12.655], [4.456, 0.756, 15.593], [3.94, 8.892, 14.872], [0.624, 0.652, 15.579], [6.492, 0.786, 12.807], [9.624, 5.007, 15.878], [10.097, 1.156, 17.248], [8.534, 5.894, 14.381], [4.45, 10.181, 12.827], [5.228, 5.654, 12.288]]}, "run_times": ["melt and quench of 2 cells with the learned potential PET-MAD, 64 runs (165 atoms): 2,866 to 7,043 s each on 4 vCPUs (AMD EPYC, Intel Xeon).", "r²SCAN relaxation, 124 runs (165 atoms): 115 to 1,288 s each on 16 vCPUs (AMD EPYC, Intel Xeon).", "HSE06 single point, 4 runs (165 atoms): 513 to 999 s each on 16 vCPUs (AMD EPYC, Intel Xeon)."]}